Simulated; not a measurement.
{"material": "amorphous SiO₂/largely crystalline HfO₂ with an oxide layer of 75% Ba and 25% La", "family": "dipole layers between amorphous silica and largely crystalline hafnia", "design": {"dopant": "Ba", "codopant": "La", "share": 25}, "added_cations_1e14_per_cm2": {"Ba": 5.44, "La": 1.81}, "method": "Learned potentials made this structure. NEP89 quenched the two films, and PET-MAD relaxed them, and then, with every mass set to 25 u, melted the middle of the stack at 5000 K, held it at 3200 K for 4.5 ps, cooled it to 1400 K in 9 ps and then to 100 K, and relaxed it. r²SCAN at 500 eV (PAW, Γ point, dipole correction) then relaxed it for up to 12 steps, towards 0.12 eV/Å. Atoms tagged 0 stayed where the potentials put them, and those tagged 2 moved as one body. The undoped stacks' and crystalline oxides' values were calculated beforehand in the DFT code, with the same PAW files. A threshold shift is the vacuum step of a blank, which is the same stack with a layer of HfO₂, less this stack's.", "check_against_measurements": "This method missed its check: for six elements, differences between mean shifts were 0.32 V off, where 0.25 was allowed and predicting no change gives 0.44. That supports a large change's direction, and not its size. The other quantities are unchecked. No measured shift was compared for Ba.", "limits": "There is no silicon channel, gate metal or fixed charge, and the layer was put at the interface by hand. The potentials have no explicit long-range electrostatics. PET-MAD's energies favour large dipoles more than r²SCAN's do, so it probably exaggerates differences between layers. The slab's free faces can set its gap. The melt's height is fixed by an assumed volume for each oxide, which the added thickness mostly repeats.", "note": "This is one small glass. Its step scatters from glass to glass by 0.6 to 1.2 V, depending on the layer, so only the mean of many is a prediction. A state's shares are as the DFT code divides it among the atoms, and another division would give other shares.", "zero_of_the_shifts": "The blank only adds HfO₂ to HfO₂, which should shift nothing, yet its vacuum step lies 0.26 ± 0.05 V from that of the stack with no layer, for an unknown cause. So the zero of these shifts is unsure by about that much, and those from the blank were mostly more negative than the measured ones.", "threshold_shift_of_all_cells_V": {"mean": -1.266, "standard_error": 0.076, "cells": 128, "mean_from_the_stack_with_no_layer": -1.001}, "r2SCAN": {"vacuum_step_hafnia_less_silica_eV": -0.497, "slab_gap_eV": 3.78, "highest_filled_state_shares": {"O": 0.81, "Si": 0.0, "Hf": 0.01, "La": 0.11, "Ba": 0.07}, "lowest_empty_state_shares": {"O": 0.61, "Si": 0.09, "Hf": 0.03, "La": 0.04, "Ba": 0.22}, "threshold_shift_V": -0.519, "largest_force_left_eV_per_angstrom": 0.078, "dopants": {"Ba": {"effective_coordination_number": 5.25, "oxygen_bond_angstrom": 2.688, "share_of_its_oxygens_on_Si": 0.6, "share_of_its_oxygens_on_Hf": 0.52}, "La": {"effective_coordination_number": 4.57, "oxygen_bond_angstrom": 2.358, "share_of_its_oxygens_on_Si": 0.5, "share_of_its_oxygens_on_Hf": 0.6}}, "Si_O_Si_bridges": 40, "oxygens_on_one_Si": 16, "O_O_bonds": 0}, "structure_from_the_learned_potentials": {"cell_angstrom": [10.5, 10.5, 30.0], "elements": "O Si O O O Si Si Si Si O O Si O O O O Si O O O O O O Si O Si O O O O O Si O O O O Si O O Si O O Si O Si Si O O O Si Si Si Si O Si Si O Si O O O Si Si O O O O O O O O O O Hf O O O Hf Hf Hf O O O Hf O O O O Hf Hf Hf Hf O Hf Hf O O O O O Hf Hf O O O Hf Hf Hf O O O O O O O Hf O O O O O O O Hf O O Hf Hf Hf O O Hf O O O O Hf O O O O O O Hf La Ba O O O O O O Ba Ba Ba O Ba O La O Ba", "tags": "10011101111111000001100011010111011110101011100001010001110100000111000122221112212121111111212211222121222122221112111221121212211122112211221211111111111111111", "positions_angstrom": [[6.097, 9.581, 12.1], [4.524, 10.298, 5.96], [1.972, 4.996, 6.506], [2.667, 1.028, 12.28], [5.472, 5.467, 12.743], [3.553, 1.279, 10.957], [3.104, 3.962, 7.077], [6.967, 5.808, 12.132], [5.622, 8.339, 11.16], [0.548, 8.215, 10.755], [0.869, 5.104, 15.681], [1.642, 1.017, 13.628], [1.021, 2.473, 13.962], [7.409, 2.401, 9.719], [4.598, 0.019, 7.598], [3.506, 0.895, 5.297], [0.924, 6.164, 6.972], [7.426, 4.479, 6.354], [9.435, 8.549, 8.67], [9.716, 6.022, 10.465], [6.788, 7.227, 11.22], [1.912, 10.171, 6.902], [0.801, 6.593, 8.541], [9.848, 1.529, 6.305], [3.301, 10.493, 9.976], [4.021, 5.998, 12.299], [3.828, 8.836, 5.736], [7.782, 1.177, 11.996], [4.62, 3.964, 6.409], [0.455, 4.803, 12.49], [1.123, 4.246, 9.998], [10.359, 7.367, 9.605], [3.237, 8.404, 8.255], [5.149, 1.337, 11.226], [3.401, 5.142, 11.087], [3.326, 3.748, 15.093], [7.052, 2.066, 17.203], [7.57, 10.186, 7.554], [5.878, 1.25, 13.744], [2.565, 8.672, 6.78], [9.553, 3.035, 11.014], [9.697, 3.078, 6.711], [6.203, 0.731, 12.298], [4.288, 7.573, 11.749], [10.464, 9.183, 17.279], [2.15, 1.126, 6.18], [9.974, 0.565, 7.618], [9.91, 5.659, 6.588], [6.497, 2.114, 6.941], [2.727, 4.172, 9.985], [7.138, 0.727, 6.37], [8.549, 1.768, 10.654], [8.919, 4.444, 7.059], [8.658, 4.427, 8.678], [4.135, 9.626, 8.883], [7.338, 4.006, 9.533], [5.363, 8.915, 9.681], [10.385, 4.559, 11.012], [6.092, 4.233, 8.556], [9.262, 8.026, 17.389], [2.488, 2.455, 7.076], [8.942, 10.105, 8.436], [6.124, 3.7, 7.012], [1.508, 7.546, 6.298], [8.492, 1.073, 5.525], [7.204, 4.696, 10.967], [8.961, 0.349, 9.927], [0.451, 10.491, 13.264], [3.309, 4.565, 8.542], [6.03, 0.002, 5.424], [0.724, 1.404, 5.448], [3.145, 2.644, 10.261], [3.571, 2.785, 22.885], [5.321, 3.902, 23.166], [0.074, 5.312, 22.684], [5.315, 5.272, 24.635], [1.802, 4.553, 20.931], [7.049, 0.264, 20.591], [7.051, 5.543, 20.554], [7.074, 1.318, 24.276], [7.072, 0.062, 22.694], [10.314, 1.676, 18.951], [1.82, 0.022, 24.648], [5.28, 2.931, 19.242], [7.069, 8.036, 22.877], [8.823, 9.41, 21.032], [7.25, 6.9, 18.985], [5.731, 3.014, 17.117], [8.862, 8.047, 19.534], [3.629, 0.413, 20.474], [8.798, 2.89, 19.336], [10.455, 5.376, 20.568], [3.56, 5.312, 22.684], [1.671, 4.396, 14.115], [8.825, 3.9, 23.169], [8.818, 5.275, 24.636], [1.753, 9.35, 20.991], [5.274, 4.135, 21.021], [8.827, 0.023, 24.646], [5.322, 0.023, 24.649], [5.319, 9.153, 23.176], [3.651, 5.37, 20.522], [3.568, 0.061, 22.692], [3.885, 1.563, 18.727], [0.074, 2.785, 22.887], [3.565, 6.564, 24.27], [1.822, 3.903, 23.173], [0.097, 0.457, 20.549], [0.073, 0.063, 22.688], [0.068, 8.037, 22.88], [5.325, 2.465, 24.696], [1.814, 7.716, 24.699], [8.844, 4.091, 21.053], [5.393, 9.425, 21.02], [5.395, 1.49, 20.77], [3.573, 1.316, 24.276], [8.728, 1.444, 20.845], [8.776, 6.61, 20.946], [3.675, 9.413, 19.093], [1.824, 2.465, 24.703], [5.319, 7.713, 24.698], [0.324, 7.082, 19.598], [3.843, 4.32, 18.824], [7.066, 6.566, 24.265], [7.074, 4.148, 19.136], [7.064, 5.311, 22.68], [1.902, 8.373, 19.216], [8.82, 9.153, 23.172], [0.074, 1.314, 24.276], [5.308, 6.654, 20.626], [5.27, 7.831, 17.26], [5.387, 8.149, 19.23], [7.076, 2.786, 22.882], [8.815, 7.715, 24.697], [3.146, 6.84, 19.226], [10.111, 4.426, 18.817], [1.817, 9.153, 23.173], [3.567, 8.036, 22.886], [10.012, 10.381, 16.393], [1.871, 1.389, 20.588], [1.818, 5.273, 24.646], [8.823, 2.466, 24.703], [7.108, 9.402, 19.03], [0.068, 6.567, 24.27], [7.202, 9.021, 16.402], [9.051, 5.404, 16.553], [7.995, 9.301, 14.476], [1.423, 8.455, 17.205], [8.038, 6.059, 13.247], [8.454, 2.836, 17.012], [6.756, 0.818, 16.259], [2.945, 6.092, 13.491], [8.878, 8.51, 12.432], [8.978, 1.23, 14.592], [1.736, 2.815, 18.046], [2.645, 0.497, 14.778], [3.517, 6.088, 16.618], [10.498, 9.562, 18.951], [4.443, 1.803, 15.404], [7.085, 1.606, 18.806], [2.051, 8.641, 12.618]]}, "structure_after_r2SCAN": {"cell_angstrom": [10.5, 10.5, 30.0], "elements": "O Si O O O Si Si Si Si O O Si O O O O Si O O O O O O Si O Si O O O O O Si O O O O Si O O Si O O Si O Si Si O O O Si Si Si Si O Si Si O Si O O O Si Si O O O O O O O O O O Hf O O O Hf Hf Hf O O O Hf O O O O Hf Hf Hf Hf O Hf Hf O O O O O Hf Hf O O O Hf Hf Hf O O O O O O O Hf O O O O O O O Hf O O Hf Hf Hf O O Hf O O O O Hf O O O O O O Hf La Ba O O O O O O Ba Ba Ba O Ba O La O Ba", "tags": "10011101111111000001100011010111011110101011100001010001110100000111000122221112212121111111212211222121222122221112111221121212211122112211221211111111111111111", "positions_angstrom": [[6.012, 9.582, 12.073], [4.524, 10.298, 5.96], [1.972, 4.996, 6.506], [2.652, 1.084, 12.223], [5.512, 5.565, 12.715], [3.548, 1.284, 10.918], [3.104, 3.962, 7.077], [7.015, 5.895, 12.108], [5.626, 8.352, 11.093], [0.554, 8.217, 10.746], [0.887, 5.323, 15.579], [1.647, 1.113, 13.586], [1.07, 2.593, 13.888], [7.389, 2.423, 9.704], [4.598, 0.019, 7.598], [3.506, 0.895, 5.297], [0.924, 6.164, 6.972], [7.426, 4.479, 6.354], [9.435, 8.549, 8.67], [9.702, 6.024, 10.433], [6.827, 7.282, 11.168], [1.912, 10.171, 6.902], [0.801, 6.593, 8.541], [9.848, 1.529, 6.305], [3.294, 10.449, 9.993], [4.049, 6.023, 12.232], [3.828, 8.836, 5.736], [7.677, 1.21, 11.982], [4.62, 3.964, 6.409], [0.425, 4.859, 12.479], [1.118, 4.238, 10.009], [10.357, 7.363, 9.607], [3.237, 8.404, 8.255], [5.14, 1.354, 11.169], [3.432, 5.036, 11.12], [3.267, 3.828, 15.151], [7.118, 2.682, 16.962], [7.57, 10.186, 7.554], [5.622, 1.185, 13.741], [2.565, 8.672, 6.78], [9.518, 3.037, 11.039], [9.697, 3.078, 6.711], [6.102, 0.728, 12.326], [4.276, 7.555, 11.591], [10.462, 9.761, 17.058], [2.15, 1.126, 6.18], [9.974, 0.565, 7.618], [9.91, 5.659, 6.588], [6.497, 2.114, 6.941], [2.721, 4.138, 9.974], [7.138, 0.727, 6.37], [8.495, 1.779, 10.66], [8.919, 4.444, 7.059], [8.658, 4.427, 8.678], [4.135, 9.626, 8.883], [7.337, 4.029, 9.538], [5.411, 8.936, 9.61], [10.372, 4.576, 11.01], [6.092, 4.233, 8.556], [9.311, 8.556, 17.183], [2.488, 2.455, 7.076], [8.942, 10.105, 8.436], [6.124, 3.7, 7.012], [1.508, 7.546, 6.298], [8.492, 1.073, 5.525], [7.229, 4.739, 10.968], [8.924, 0.357, 9.931], [0.438, 10.616, 13.184], [3.309, 4.565, 8.542], [6.03, 0.002, 5.424], [0.724, 1.404, 5.448], [3.116, 2.593, 10.136], [3.594, 3.437, 22.637], [5.344, 4.553, 22.918], [0.098, 5.964, 22.436], [5.338, 5.924, 24.387], [1.832, 5.184, 20.675], [7.088, 0.892, 20.342], [7.078, 6.155, 20.311], [7.097, 1.97, 24.028], [7.095, 0.714, 22.446], [10.352, 2.301, 18.716], [1.843, 0.674, 24.4], [5.32, 3.537, 18.984], [7.092, 8.688, 22.629], [8.849, 10.046, 20.786], [7.263, 7.522, 18.769], [5.779, 3.594, 16.855], [8.897, 8.654, 19.318], [3.651, 1.021, 20.21], [8.836, 3.512, 19.104], [10.484, 6.007, 20.33], [3.583, 5.964, 22.437], [1.724, 4.524, 14.083], [8.848, 4.552, 22.921], [8.841, 5.927, 24.388], [1.805, 9.992, 20.715], [5.303, 4.76, 20.77], [8.85, 0.675, 24.398], [5.345, 0.675, 24.401], [5.342, 9.805, 22.928], [3.686, 5.998, 20.289], [3.591, 0.713, 22.444], [3.946, 2.152, 18.384], [0.097, 3.437, 22.639], [3.588, 7.215, 24.022], [1.845, 4.555, 22.925], [0.138, 1.084, 20.296], [0.096, 0.715, 22.44], [0.091, 8.689, 22.632], [5.348, 3.117, 24.448], [1.837, 8.368, 24.452], [8.862, 4.726, 20.808], [5.406, 10.056, 20.764], [5.409, 2.112, 20.501], [3.596, 1.968, 24.028], [8.757, 2.078, 20.613], [8.804, 7.233, 20.717], [3.709, 10.037, 18.805], [1.847, 3.117, 24.455], [5.342, 8.365, 24.45], [0.387, 7.718, 19.413], [3.902, 4.941, 18.586], [7.09, 7.218, 24.017], [7.095, 4.763, 18.879], [7.087, 5.963, 22.432], [1.947, 8.984, 18.937], [8.843, 9.805, 22.924], [0.097, 1.966, 24.028], [5.334, 7.278, 20.404], [5.312, 8.426, 17.021], [5.413, 8.762, 19.01], [7.099, 3.438, 22.634], [8.838, 8.367, 24.449], [3.2, 7.454, 18.965], [10.116, 5.072, 18.58], [1.84, 9.805, 22.925], [3.59, 8.688, 22.638], [9.898, 10.921, 16.184], [1.924, 2.019, 20.316], [1.841, 5.925, 24.398], [8.846, 3.118, 24.455], [7.134, 10.014, 18.793], [0.09, 7.219, 24.022], [7.27, 9.581, 16.208], [9.05, 5.946, 16.252], [7.993, 9.738, 14.24], [1.437, 9.087, 16.95], [8.066, 6.165, 13.24], [8.513, 3.446, 16.759], [6.854, 1.387, 16.074], [2.992, 6.182, 13.436], [8.886, 8.768, 12.321], [9.011, 1.744, 14.334], [1.736, 3.54, 17.826], [2.64, 0.567, 14.719], [3.81, 6.44, 16.433], [10.513, 10.17, 18.707], [4.356, 1.868, 15.604], [7.139, 2.226, 18.567], [2.108, 8.777, 12.554]]}, "run_times": ["melt and quench of 2 cells with the learned potential PET-MAD, 64 runs (161 atoms): 2,527 to 5,559 s each on 4 vCPUs (AMD EPYC, Intel Xeon).", "r²SCAN relaxation, 128 runs (161 atoms): 138 to 1,475 s each on 16 vCPUs (AMD EPYC, Intel Xeon).", "HSE06 single point, 4 runs (161 atoms): 414 to 770 s each on 16 vCPUs (AMD EPYC, Intel Xeon)."]}